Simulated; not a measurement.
{"film": "amorphous In–Ga–Zn oxide (In:Ga:Zn = 3:2:1)", "defect": "a proton", "series": "Protons in whole cells of amorphous In–Ga–Zn oxides, from film to film", "method": "Plane-wave PAW DFT in our DFT code, at the one k-point (¼, ¼, ¼) and at the film's own fixed lattice. r²SCAN found the structures, with the middle of a smooth cutoff at 330 eV in the searches and then at 540 eV. HSE06, DD-PBE0 and HISS are single points at those structures, at 510 eV. DD-PBE0 has 1/ε∞ = 0.267 of exact exchange, by the film's calculated ε∞, and HISS is a double range-separated hybrid. An even number of electrons was relaxed without spin, and then tested for a lower magnetic state in r²SCAN, but not in the hybrids. \"HSE06, relaxed\" has each structure converged again in HSE06. The search alone was at the k-point (½, ½, ½). A site is named by the metals about its O in the perfect film. The proton was relaxed from three starts on every O, and from more on the lower ones, with no anneal of the film. The hydride was relaxed in holes throughout the cell, and again about the lowest. A minimum or a hop wasn't kept if its atoms that move over 0.5 Å are 20 or more, and form a chain across the cell, and so join their own images. A glass can relax for good when it's disturbed. So at low or limiting minima the defect was undone and the film relaxed, and any gain of over 0.05 eV was added back there, and at each minimum that is nearer to that film than to the first. That test can miss a gain, so a low site may still owe some of its depth to one. It can also find a gain that a form hadn't taken, which puts that form too high. At −1, H was also searched throughout the cell as a hydroxyl beside two electrons that metals trap, mostly by drawing two metals together as the O between them made way. That search was at (¼, ¼, ¼), and passed over any form whose undoing left the glass itself lower. Each such form has its own correction for images. It had no hops, so how fast it arises is unknown. Hops between those minima were then tried in rounds, the likeliest to carry the flow first, by nudged elastic bands or from guessed saddles, and each saddle was converged and relaxed down both sides. It gets the lesser of their gains, and lies no lower than either. A converged elastic band also joins its own ends, at its top, and a low one that failed to was run longer, with twice the images. A band can step over a narrow saddle or a gain, or pass through a minimum or a hop that spans the cell, and so may join its ends too low. The search paired only minima whose O lie within 3.5 Å in the perfect film, and tried at most two hops between two O. But the film can shift two O together, so a last stage also allowed pairs whose O lie further apart, and any hop that was guessed to be low. It tried those that were likely to lower the way across, in up to six rounds. The long-range barrier is the top of the lowest way that was found from a site to its own periodic image, over the cell's lowest site, without the zero-point energy. The diffusivity D is that of one defect in equilibrium on the whole periodic network, as the mean of three axes. The search aims at the lowest way in any direction, so D is often that of one channel, which repeats from cell to cell. Rates are from harmonic transition-state theory with quantum modes and no thermal expansion, times Skodje and Truhlar's tunnelling factor for a parabolic barrier. A prefactor is one saddle's rate divided by exp(−barrier/kT), so it includes the zero-point energy, which the barrier leaves out. Every method's rate has r²SCAN's prefactor, in which any other mode within 15 cm⁻¹ of zero counts as 15. The modes are the whole cell's, at the search's settings. A site's share of the time includes its vibrations' free energy, and a rate from the lowest site counts only for that site's share. Only the sites and saddles that matter most were converged at 540 eV, and have their own hybrids and modes. The rest keep the search's energies, moved as those moved on average, though a hybrid can reorder them by a few tenths of an eV. A linear fit of ours, of the hybrids' energies to interatomic distances, then picked any further minima of charge +1 that a hybrid might put under the lowest, and up to three of those were converged too. One was passed over if it lay in another relaxed film, or if its own or a neighbour's undoing showed a gain in r²SCAN, or by that fit one of over half its depth in a hybrid. No value is the fit's. It also picked saddles to converge, where their assumed heights made a hybrid's way across seem too low or too high. A step's free energy is never taken as lower than that of either end. Where unconverged minima more than halved D in that way, the weightiest were converged too. A missed hop would make D too low, and a missed deeper site too high. A real film also has rarer and deeper sites than one cell, and other defects that trap, so fewer defects should move more slowly there. A formation energy has the Fermi level at the same method's conduction edge, with the atoms at rest, counts O from ½O₂ and H from ½H₂, and has Kumagai and Oba's correction for a charge's images, as the mean over the cell's converged structures at that charge. The level is the Fermi level at which the lowest forms that were found at the two charges tie, wherever they lie in the cell. It's counted from that edge, so one in the gap is negative. D at the edge is for the Fermi level at the conduction edge, if the proton freely becomes the cell's lowest hydride or, where that was searched, its lowest hydroxyl beside two trapped electrons, which are assumed not to move. It counts H's own three modes in each. A hydride can in fact hop, which may raise it by several decades where the (+1/−1) level is in the gap, while a lower form at −1 would lower it. In, Ga and Zn count as bonded to O within 2.65, 2.35 and 2.5 Å, and to H within 2.45, 2.2 and 2.25. A bond to O is broken or made if it passes that by 0.15 Å on both sides.", "film's_making": "The film is modelled by 8 cubic, periodic and stoichiometric cells of 174 atoms, with no surface and no hydrogen of their own. A learned potential cooled each from a melt, at 10 K/ps from 1,900 to 700 K, at no pressure. r²SCAN relaxed the cells to zero pressure, though a cube keeps a shear stress of about 1 GPa, and aged them: it put a vacancy (neutral, and +2) or a proton at each O, or a hydride beside each metal atom, relaxed, undid that and relaxed again, and kept any form that was over 0.04 eV lower with no O–O or metal–metal bond. A wider search can still find lower ones. A sputtered or ALD film isn't made so, and its structure may differ.", "known_errors": "In six cells of different compositions, r²SCAN's search went on with more starts at every O and about 70% more hops, but within its limits on which minima it pairs. That moved the barrier by at most 0.04 eV (3%), and D at 300 °C by at most 0.4 of a decade. An anneal by a learned potential, of 32 ps at up to 900 K, then led to a deeper site in two, by 0.12 and 0.18 eV (9 and 15% of the barrier, and about a decade in D), or in all six, by up to 0.5, if changes that span the cell count. In 14 cells the lowest site and the two weightiest saddles were converged again in a cell eight times as large, in r²SCAN at the lower cutoff and with no new search. The heights of 27 saddles moved by 0.12 eV (root mean square; 9% of the mean barrier), and by up to 0.3, while 1 didn't converge. None of those cells was of lowered density. Some of a site's depth in a hybrid may be a gain of the film's that r²SCAN lacks. The remaining tests were of single hops in such films. At the full cutoff and with opposite finite differences, 12 hops' r²SCAN prefactors moved by 0.08 of a decade (root mean square; 20%), but the harmonic approximation itself wasn't tested. At the same structures, 31 r²SCAN barriers differed in VASP by 0.05 eV (root mean square; 6%). Against the RPA at the same structures, 36 barriers of defects with H were on average 12% lower in r²SCAN, and 7 to 8% in HSE06 and DD-PBE0, while HISS's scattered by 12%. For 24 of bare vacancies, the root mean square difference was 5% in HSE06 and DD-PBE0, 10% in r²SCAN and 14% in HISS.", "lab_check": "For H⁺ in crystalline In₂O₃, HSE06's diffusivity at 450 °C was 6 times the measured one, within our bar of 30 times, but its activation energy was 44% (0.21 eV) too high, which misses our bar of 25%. In amorphous InGaZnO₄, HSE06's diffusivity (a geometric mean of eight cells) was off from four measured ones by a factor of 12 (from the logarithms' root mean square), within the bar of 30, being about 12 times too low at 100 °C and 19 times too high at 400. Its activation energy was 54% (0.44 eV) over the slope through those four, which misses the bar of 25%, and the other methods' were 46 to 68% over. The search was widened after the first comparison, in which HSE06 had a factor of 14 and 61%. The four are from one study, by way of a later paper's figure, of films rich in H whose ratio we took to be 1:1:1, and don't lie on one line: deuterium's slope up to 200 °C is 0.89 eV, and H's from 300 °C is 1.29. In crystalline ZnO, where we set no bar as measured slopes disagree, HSE06's diffusivity at 300 °C was about 85 times two measured ones, which traps may lower. Models of films' anneals and transistors' drift that were built on like calculations have missed their tests against measurements.", "cell": {"name": "cell 6", "atoms": "In36 Ga24 Zn12 O102", "side_Å": 13.09, "film's_density_g/cm³": 6.15, "defects_per_cm³": "4e+20"}, "search": "456 relaxations and 360 tried hops gave 314 minima and 267 saddles that were kept. Of those, 6 sites and 10 tops were converged at 540 eV and kept, which in r²SCAN at 300 °C have 96% of the defect's time and 89% of the resistance. The main ones are given.", "lowest_sites": [{"site": "O 82 (In2Ga)", "hydrogen": [{"nearest_O_Å": 0.999, "next_O_Å": 1.61, "between_those_O_Å": 2.59, "nearest_O's_metals": "Ga at 1.84 Å (4 O), In at 2.07 Å (6 O)", "Bader_charge_e": 0.62}], "film's_change": {"furthest_move": "O by 0.81 Å", "move_over_0.5_Å": "3 O and 1 In", "bonds_broken": "1 In–O and 1 Zn–O", "bonds_made": "1 In–O"}, "over_the_lowest_eV": {"r²SCAN": 0.0, "HSE06": 0.0, "DD-PBE0": 0.0, "HISS": 0.0, "HSE06, relaxed": 0.0}, "share_of_the_defect's_time_in_r²SCAN": {"100 °C": "63%", "400 °C": "31%"}}, {"site": "O 106 (In2Ga2)", "hydrogen": [{"nearest_O_Å": 1.027, "next_O_Å": 1.46, "between_those_O_Å": 2.49, "nearest_O's_metals": "Ga at 1.87 Å (4 O), In at 2.18 Å (6 O)", "Bader_charge_e": 0.64}], "film's_change": {"furthest_move": "O by 0.60 Å", "move_over_0.5_Å": "3 O", "bonds_broken": "2 In–O and 2 Ga–O", "bonds_made": "2 In–O"}, "over_the_lowest_eV": {"r²SCAN": 0.06, "HSE06": 0.07, "DD-PBE0": 0.07, "HISS": 0.06, "HSE06, relaxed": 0.06}, "share_of_the_defect's_time_in_r²SCAN": {"100 °C": "9%", "400 °C": "8%"}}, {"site": "O 106 (In2Ga2)", "hydrogen": [{"nearest_O_Å": 1.031, "next_O_Å": 1.45, "between_those_O_Å": 2.48, "nearest_O's_metals": "Ga at 1.87 Å (4 O), In at 2.18 Å (6 O)", "Bader_charge_e": 0.64}], "film's_change": {"furthest_move": "O by 0.53 Å", "move_over_0.5_Å": "1 O", "bonds_broken": "1 In–O and 1 Ga–O"}, "over_the_lowest_eV": {"r²SCAN": 0.11, "HSE06": 0.13, "DD-PBE0": 0.13, "HISS": 0.12, "HSE06, relaxed": 0.09}, "share_of_the_defect's_time_in_r²SCAN": {"100 °C": "22%", "400 °C": "40%"}}], "lowest_way_across_in_r²SCAN": {"steps": 14, "sites": "O 159 (In3Ga), O 82 (In2Ga), O 158 (InGaZn2), O 167 (In3), O 160 (In3Zn), O 79 (In3Zn), O 118 (GaZn3), O 159 (In3Ga)"}, "limiting_steps": [{"step": "the proton turns on its O", "top": "a saddle", "sites": ["In3Ga"], "H_moves_Å": 1.42, "film's_change": {"furthest_move": "Zn by 0.76 Å", "move_over_0.5_Å": "1 Zn and 2 O", "bonds_broken": "1 In–O, 1 Ga–O and 1 Zn–O", "bonds_made": "2 In–O, 1 Ga–O and 1 Zn–O"}, "hydrogen": [{"nearest_O_Å": 0.977, "next_O_Å": 1.99, "between_those_O_Å": 2.93, "nearest_O's_metals": "In at 2.15 Å (6 O), In at 2.21 Å (6 O), In at 2.31 Å (6 O)", "Bader_charge_e": 0.58}], "atoms_within_3.5_Å_of_the_moving_H_xyz": "H 0.00 0.00 0.00; O 0.36 -0.14 -0.90; O -1.14 -0.28 1.61; Ga 0.37 -1.31 1.80; In -0.25 1.66 -1.90; O 1.03 -2.40 0.51; O -2.25 0.58 -1.32; In -1.34 -1.21 -2.05; O 0.35 2.72 -0.21; Zn -2.73 -0.26 0.47; In 1.91 -1.61 -1.48; O 1.29 0.03 2.68; O -2.07 -2.27 -0.32; Zn -0.44 0.96 3.13", "imaginary_wavenumber_cm⁻¹": 69, "over_the_lowest_site_eV": {"r²SCAN": 1.03, "HSE06": 1.2, "DD-PBE0": 1.21, "HISS": 1.37, "HSE06, relaxed": 1.2}, "prefactor_from_r²SCAN's_lowest_site_THz": {"100 °C": 25.0, "200 °C": 22.0, "300 °C": 21.0, "400 °C": 21.0}, "share_of_the_network's_resistance_in_r²SCAN": {"100 °C": "29%", "400 °C": "35%"}}, {"step": "the proton moves to another O", "top": "a saddle", "sites": ["GaZn3", "In3Ga"], "H_moves_Å": 2.49, "film's_change": {"furthest_move": "Ga by 0.83 Å", "move_over_0.5_Å": "1 Ga, 3 O and 2 Zn", "bonds_broken": "1 In–O and 2 Ga–O", "bonds_made": "2 Ga–O and 2 Zn–O"}, "hydrogen": [{"nearest_O_Å": 1.199, "next_O_Å": 1.25, "between_those_O_Å": 2.44, "nearest_O's_metals": "Ga at 1.86 Å (4 O), Zn at 2.02 Å (5 O), Zn at 2.23 Å (5 O)", "Bader_charge_e": 0.61}], "atoms_within_3.5_Å_of_the_moving_H_xyz": "H 0.00 0.00 0.00; O -0.60 -0.06 1.04; O 0.61 -0.16 -1.07; Ga 0.69 -1.27 1.59; Zn -2.45 -0.23 0.23; O -1.98 0.63 -1.54; In 0.06 1.63 -2.07; In -1.02 -1.16 -2.24; O 1.19 -2.49 0.33; O -1.79 -2.22 -0.52; O 0.67 2.79 -0.44; O 1.61 0.02 2.53; Zn -0.07 1.01 2.91; In 2.15 -1.51 -1.71", "imaginary_wavenumber_cm⁻¹": 812, "over_the_lowest_site_eV": {"r²SCAN": 1.2, "HSE06": 1.41, "DD-PBE0": 1.44, "HISS": 1.68, "HSE06, relaxed": 1.41}, "prefactor_from_r²SCAN's_lowest_site_THz": {"100 °C": 4000.0, "200 °C": 1600.0, "300 °C": 920.0, "400 °C": 650.0}, "share_of_the_network's_resistance_in_r²SCAN": {"100 °C": "36%", "400 °C": "26%"}, "sets_the_barrier_in": ["r²SCAN", "HSE06"]}, {"step": "the proton moves to another O", "top": "a saddle", "sites": ["In2Zn2", "In2GaZn2"], "H_moves_Å": 3.46, "film's_change": {"furthest_move": "O by 0.78 Å", "move_over_0.5_Å": "2 O, 1 In and 2 Zn", "bonds_broken": "2 In–O and 1 Zn–O", "bonds_made": "1 In–O and 2 Zn–O"}, "hydrogen": [{"nearest_O_Å": 1.191, "next_O_Å": 1.24, "between_those_O_Å": 2.42, "nearest_O's_metals": "Zn at 2.08 Å (5 O), In at 2.10 Å (4 O), In at 2.14 Å (5 O)", "Bader_charge_e": 0.61}], "atoms_within_3.5_Å_of_the_moving_H_xyz": "H 0.00 0.00 0.00; O -0.86 0.55 0.61; O 0.87 -0.72 -0.50; Zn 1.54 1.04 -1.06; Zn -2.10 -1.00 -0.02; In -0.09 -0.43 2.30; O 1.63 1.82 0.77; O -1.80 -0.35 -1.89; Ga -0.17 -1.40 -2.27; O -1.14 -2.09 1.45; In 2.57 -1.70 0.49; O 1.06 -0.10 -2.96; O 1.71 -1.35 2.37; In -1.92 2.31 1.19; O -1.15 -2.75 -1.32", "imaginary_wavenumber_cm⁻¹": 840, "over_the_lowest_site_eV": {"r²SCAN": 1.26, "HSE06": 1.38, "DD-PBE0": 1.41, "HISS": 1.62, "HSE06, relaxed": 1.33}, "prefactor_from_r²SCAN's_lowest_site_THz": {"100 °C": 25000.0, "200 °C": 9500.0, "300 °C": 5300.0, "400 °C": 3700.0}, "share_of_the_network's_resistance_in_r²SCAN": {"100 °C": "31%", "400 °C": "10%"}}, {"step": "the proton turns on its O", "top": "a saddle", "sites": ["In2GaZn"], "H_moves_Å": 2.52, "film's_change": {"furthest_move": "O by 0.99 Å", "move_over_0.5_Å": "3 O and 1 In", "bonds_broken": "2 In–O and 1 Zn–O", "bonds_made": "2 In–O, 1 Ga–O and 2 Zn–O"}, "hydrogen": [{"nearest_O_Å": 0.964, "next_O_Å": 2.33, "between_those_O_Å": 2.66, "nearest_O's_metals": "Ga at 2.03 Å (6 O), In at 2.11 Å (5 O)", "Bader_charge_e": 0.51}], "atoms_within_3.5_Å_of_the_moving_H_xyz": "H 0.00 0.00 0.00; O 0.85 0.42 -0.18; Zn 0.10 -0.66 2.16; O 0.75 -2.05 0.80; In 0.00 2.12 -1.11; Ga 2.03 -1.21 -0.42; In -0.83 -2.50 -0.59; O 0.75 -1.81 -1.90; O -0.49 0.73 -2.67; O -2.08 1.90 -0.62; O 1.18 0.98 2.47; O -1.76 -0.14 2.37; O -2.34 -1.26 -1.55; O -0.06 3.10 0.87; Ga -3.07 0.36 -1.22; Zn 2.91 1.17 1.19; O 3.31 -0.02 -1.06; O 3.06 -0.78 1.47", "imaginary_wavenumber_cm⁻¹": 203, "over_the_lowest_site_eV": {"r²SCAN": 1.33, "HSE06": 1.41, "DD-PBE0": 1.42, "HISS": 1.45, "HSE06, relaxed": 1.39}, "prefactor_from_r²SCAN's_lowest_site_THz": {"100 °C": 14.0, "200 °C": 15.0, "300 °C": 17.0, "400 °C": 18.0}, "share_of_the_network's_resistance_in_r²SCAN": {"100 °C": "0%", "400 °C": "1%"}, "sets_the_barrier_in": ["DD-PBE0", "HSE06, relaxed"]}, {"step": "the proton turns on its O", "top": "a saddle", "sites": ["GaZn3"], "H_moves_Å": 2.24, "film's_change": {"furthest_move": "Zn by 0.55 Å", "move_over_0.5_Å": "1 Zn", "bonds_made": "1 Zn–O"}, "hydrogen": [{"nearest_O_Å": 0.96, "next_O_Å": 2.22, "between_those_O_Å": 2.89, "nearest_O's_metals": "Ga at 1.89 Å (4 O), Zn at 2.17 Å (4 O), Zn at 2.26 Å (5 O)", "Bader_charge_e": 0.54}], "atoms_within_3.5_Å_of_the_moving_H_xyz": "H 0.00 0.00 0.00; O 0.71 0.02 0.64; Zn -1.47 0.25 -1.38; O -0.28 -1.54 -1.58; Ga 2.36 -0.20 -0.27; Zn 0.13 -0.89 2.53; O -2.15 1.66 -0.18; O -0.35 1.16 -2.63; Zn 1.61 1.63 1.95; O 0.17 2.75 1.35; O -2.87 -0.95 -0.69; In 0.62 -3.04 -0.11; O 2.38 0.28 -2.06; Ga -1.63 2.50 1.33; O 0.88 -2.52 1.90; O 2.56 -2.01 -0.48; O 3.17 0.93 0.96; In 0.61 -0.63 -3.34", "imaginary_wavenumber_cm⁻¹": 485, "over_the_lowest_site_eV": {"r²SCAN": 1.35, "HSE06": 1.49, "DD-PBE0": 1.49, "HISS": 1.56, "HSE06, relaxed": 1.47}, "prefactor_from_r²SCAN's_lowest_site_THz": {"100 °C": 79.0, "200 °C": 71.0, "300 °C": 69.0, "400 °C": 70.0}, "share_of_the_network's_resistance_in_r²SCAN": {"100 °C": "0%", "400 °C": "0%"}, "sets_the_barrier_in": ["HISS"]}], "long-range_barrier_eV": {"r²SCAN": 1.2, "HSE06": 1.41, "DD-PBE0": 1.42, "HISS": 1.56, "HSE06, relaxed": 1.39}, "its_range_across_methods": {"eV": 0.36, "percent_of_their_mean": 26}, "that_barrier_plus_the_lowest_site's_formation_energy_eV": {"r²SCAN": -0.07, "HSE06": 0.18, "DD-PBE0": 0.53, "HISS": 0.54, "HSE06, relaxed": 0.24}, "level_(+1/−1)_between_the_lowest_forms,_with_H⁻_alone_at_−1,_from_the_conduction_edge_eV": {"r²SCAN": 1.1, "HSE06": 0.99, "DD-PBE0": 0.62, "HISS": 0.66, "HSE06, relaxed": 0.93}, "that_level_with_the_lower_of_H⁻_and_a_hydroxyl_beside_two_trapped_electrons_eV": {"r²SCAN": 0.81, "HSE06": 0.67, "DD-PBE0": 0.33, "HISS": 0.51, "HSE06, relaxed": 0.6}, "methods_agree_on_that_one's_sign": true, "note_on_it": "In r²SCAN it rests on a shallow trap, whose electrons the band may take in a larger cell.", "diffusivity": {"100 °C": {"log10_of_D_in_cm²/s": {"r²SCAN": -15.5, "HSE06": -17.9, "DD-PBE0": -18.3, "HISS": -20.8, "HSE06, relaxed": -18.1}, "range_in_decades": 5.3, "log10_of_D_at_the_edge": "the same", "proton's_over_deuteron's_in_r²SCAN": 2.5}, "200 °C": {"log10_of_D_in_cm²/s": {"r²SCAN": -12.6, "HSE06": -14.4, "DD-PBE0": -14.7, "HISS": -16.6, "HSE06, relaxed": -14.6}, "range_in_decades": 4.0, "log10_of_D_at_the_edge": "the same", "proton's_over_deuteron's_in_r²SCAN": 1.8}, "300 °C": {"log10_of_D_in_cm²/s": {"r²SCAN": -10.7, "HSE06": -12.2, "DD-PBE0": -12.4, "HISS": -13.9, "HSE06, relaxed": -12.3}, "range_in_decades": 3.2, "log10_of_D_at_the_edge": "the same", "proton's_over_deuteron's_in_r²SCAN": 1.5}, "400 °C": {"log10_of_D_in_cm²/s": {"r²SCAN": -9.4, "HSE06": -10.6, "DD-PBE0": -10.7, "HISS": -12.0, "HSE06, relaxed": -10.7}, "range_in_decades": 2.5, "log10_of_D_at_the_edge": "the same", "proton's_over_deuteron's_in_r²SCAN": 1.3}}, "Arrhenius_fit_of_D": {"activation_energy_eV": {"r²SCAN": 1.01, "HSE06": 1.22, "DD-PBE0": 1.25, "HISS": 1.46, "HSE06, relaxed": 1.23}, "log10_of_D0_in_cm²/s": {"r²SCAN": -1.9, "HSE06": -1.5, "DD-PBE0": -1.4, "HISS": -1.0, "HSE06, relaxed": -1.5}}, "notes": ["The defect was undone at 47 minima of charge +1, and the film gained under 0.05 eV at each.", "At 1 of these sites and saddles the modes failed, or didn't suit a minimum or a saddle, so the others' stand in.", "At 1 of the converged sites and tops the run in relaxed HSE06 failed or moved away, so the HSE06 single point stands in, plus the others' mean change on relaxing."], "run_times": ["rough r²SCAN relaxations of a search, in our DFT code, 53 runs (174 atoms): 50 to 267 s each on 4 vCPUs (AMD EPYC, Intel Xeon).", "rough r²SCAN searches for saddles, from guesses or nudged elastic bands, with their descents, in our DFT code, 120 runs (175 atoms): 495 to 4,472 s each on 4 vCPUs (AMD EPYC, Intel Xeon).", "r²SCAN relaxation and single point, in our DFT code, 6 runs (175 atoms): 190 to 430 s each on 8 vCPUs (AMD EPYC, Intel Xeon).", "single points in HSE06, DD-PBE0, HISS, with the search for lower states, in our DFT code, 10 runs (175 atoms): 41 to 71 s each on one H100.", "HSE06 relaxation and single point, in our DFT code, 5 runs (175 atoms): 23 to 27 s each on one H100.", "the whole cell's rough r²SCAN force constants, by finite differences, in our DFT code, 13 runs (175 atoms): 6,851 to 17,027 s each on 4 vCPUs (AMD EPYC, Intel Xeon).", "single points in HSE06, DD-PBE0, HISS, with the search for lower states, in our DFT code, 6 runs (175 atoms): 691 to 1,011 s each on 16 vCPUs (AMD EPYC).", "HSE06 relaxation and single point, in our DFT code (175 atoms): 756 s on 16 vCPUs (AMD EPYC).", "r²SCAN saddle search and single point, in our DFT code, 10 runs (175 atoms): 239 to 527 s each on 8 vCPUs (AMD EPYC, Intel Xeon).", "HSE06 saddle search and single point, in our DFT code, 6 runs (175 atoms): 30 to 52 s each on one H100.", "HSE06 saddle search and single point, in our DFT code, 3 runs (175 atoms): 769 to 2,142 s each on 16 vCPUs (AMD EPYC, Intel Xeon).", "the whole cell's rough r²SCAN force constants, by finite differences, in our DFT code, 3 runs (175 atoms): 146 to 220 s each on one H100.", "the molecule H₂ in each method, in our DFT code (2 atoms): 179 s on 8 vCPUs (AMD EPYC)."]}